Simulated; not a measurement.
{"formula": "La2Rh4Sb3Te", "space_group": "P-4m2", "property": "orbital make-up of the electronic states", "method": {"name": "r²SCAN, with Löwdin's projections of the states", "program": "our DFT code", "known_error": "In our tests on 61 crystals, our DFT code and VASP agreed within 0.05 eV on a centre and 1 point on a share nine times in ten, but another choice of orbitals often changes a share by 10 to 60% of itself, and typically moves a centre by 0.1 eV, or by 0.3 for an early metal's d and 0.7 for a metal's p."}, "notes": ["Our DFT code projects the states on free atoms' orbitals, made orthogonal by Löwdin's method, and our own script averages over energy, so counts and shares are approximate.", "A shell's centre is the mean energy of the middle 80% of its filled states, over all its element's atoms, and its marks are the means around their 10% and 90% points. Its count includes its share of the bonds, so a formally empty shell has one too.", "Energies are from the Fermi level, and states are counted down to −12 eV, or −17 for La 5d, Sb 5s, Sb 5p, Te 5s and Te 5p. A shell may have gaps between its marks, so its centre is a mean and needn't be a level. Weight in a distant band can pull a mark far out, and the centre too.", "Densities of states are of both spins, and are converged to about 5%, except beside narrow peaks and in dips. Those at the Fermi level are averaged over about 0.1 eV, so beside a steep edge they take in its tail.", "The rest of the states lies in shells that aren't named, such as most elements' outer s, or in no orbital, as between the atoms. Most metals' empty p shells aren't projected on, so their neighbours' counts and shares take in part of that weight.", "The d shell of La is wide enough to take in part of the neighbours' states, so its weight in the filled states and at the Fermi level can be too high.", "The f shell of La is empty in the free atom, so its count is mixed in from other states, and its weight in the filled states and at the Fermi level depends much on the projection.", "These states are calculated without spin–orbit coupling, which would split Sb 5p and Te 5p.", "The remaining notes are on the crystal's structure and ground state.", "The magnetic orders were compared without spin–orbit coupling, which is strong on Rh, and can change which is lowest."], "caution": "The crystal's structure or ground state is in some doubt; see the notes after the results.", "values": {"filled_shells": {"La 5d": {"electrons_per_atom": 2.1, "centre_eV": -2.51, "lower_mark_eV": -7.7, "upper_mark_eV": -0.3}, "La 4f": {"electrons_per_atom": 0.2, "centre_eV": -1.73, "lower_mark_eV": -4.7, "upper_mark_eV": -0.2}, "Rh 4d": {"electrons_per_atom": 8.5, "centre_eV": -2.69, "lower_mark_eV": -4.8, "upper_mark_eV": -1.1}, "Sb 5s": {"electrons_per_atom": 1.5, "centre_eV": -10.17, "lower_mark_eV": -10.8, "upper_mark_eV": -5.9}, "Sb 5p": {"electrons_per_atom": 3.3, "centre_eV": -3.74, "lower_mark_eV": -5.7, "upper_mark_eV": -0.9}, "Te 5s": {"electrons_per_atom": 1.7, "centre_eV": -12.9, "lower_mark_eV": -13.6, "upper_mark_eV": -6.4}, "Te 5p": {"electrons_per_atom": 3.9, "centre_eV": -4.96, "lower_mark_eV": -7.1, "upper_mark_eV": -1.4}}, "states_at_the_fermi_level_per_eV_per_atom": 0.66, "mean_states_per_eV_per_atom_in_ranges_from_the_fermi_level": {"−1.5 to 0 eV": 0.63, "−0.3 to 0 eV": 0.6, "0 to 0.3 eV": 0.57, "0 to 1.5 eV": 0.47}, "shares_at_the_fermi_level_percent": {"Rh 4d": 42, "La 5d": 20, "Sb 5p": 19, "Te 5p": 4, "La 4f": 4, "Sb 5s": 3, "Te 5s": 2, "the rest": 6}, "states_at_the_fermi_level_per_eV_per_atom_of_its_element": {"La 5d": 0.66, "La 4f": 0.13, "Rh 4d": 0.7, "Sb 5s": 0.059, "Sb 5p": 0.42, "Te 5s": 0.12, "Te 5p": 0.28}}, "structure": {"cell": {"a": 4.606, "c": 10.361}, "sites": [["La", "2g", 0, 0.5, 0.2444], ["Rh", "1a", 0, 0, 0], ["Rh", "1b", 0.5, 0.5, 0], ["Rh", "2g", 0, 0.5, 0.6188], ["Sb", "1c", 0.5, 0.5, 0.5], ["Sb", "2g", 0, 0.5, 0.8693], ["Te", "1d", 0, 0, 0.5]], "relaxed_in": "r²SCAN", "starting_structure": "a calculated one from the Alexandria database"}, "ground_state": {"method": "r²SCAN", "program": "our DFT code", "energy_above_hull_meV_per_atom": 83, "magnetic_order": "antiferromagnetic", "kind_of_order_is_decided_in_this_method": false}, "notes_on_the_results": {"notes": ["Within 1.5 eV of the Fermi level the density of states, per eV and atom and averaged over about 0.1 eV, is highest (1.01) at the lower end of that range. Within 1.5 eV of the Fermi level it is lowest (0.37) at +0.50 eV.", "The remaining notes are on the crystal's structure and ground state.", "The magnetic order is undecided, since the lowest states are too close to rank with confidence. DFT often gives a metal weak moments that the real one lacks, so this one's may not be real."]}, "run_times": {"this_property": ["Our DFT code, r²SCAN single point with density of states (20 atoms, 192 k-points, 784-point k-mesh for the density of states, spin-polarised): 4.5 min on 16 vCPUs (Intel Xeon)."]}}